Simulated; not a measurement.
{"formula": "NaAgAu2Br6", "space_group": "P1", "property": "Mössbauer parameters", "of": {"nucleus": "197Au"}, "method": {"name": "r²SCAN+rVV10", "program": "dft", "known_error": "Those of linear gold(I) were 11 to 38% too small, and those of square-planar gold(III) up to 1.9 mm/s off, most of all where the measured one is near zero."}, "notes": ["Spin–orbit coupling is left out, which can move the gradients at and beside Au. In our tests it moved some heavy elements' by next to nothing, and Bi's in Bi₂Se₃ by over half.", "Where the asymmetry is near 1, the signs and Vzz's axis say little.", "The remaining notes are on the crystal's structure and ground state.", "r²SCAN+rVV10 puts Cu's and Ag's filled d levels too high, so such a compound's gap is typically 1 to 2 eV too narrow, and can close."], "caution": "The crystal's structure or ground state is in some doubt; see the notes after the results.", "values": {"sites": {"Au1": {"isomer_shift_mm_per_s": null, "quadrupole_splitting_mm_per_s": 0.3, "Vzz_1e21_V_per_m2": 2.81, "asymmetry": 0.36, "Vzz_axis": "at 24° to its shortest bond (to Br)"}, "Au2": {"isomer_shift_mm_per_s": null, "quadrupole_splitting_mm_per_s": -2.43, "Vzz_1e21_V_per_m2": -20.5, "asymmetry": 0.88, "Vzz_axis": "towards a neighbouring Br"}}}, "structure": {"cell": {"a": 6.574, "b": 7.482, "c": 7.863, "alpha": 56.12, "beta": 89, "gamma": 67.43}, "sites": [["Na", "1a", 0, 0, 0], ["Ag", "1a", 0.5039, 0.9237, 0.7375], ["Au", "1a", 0.1242, 0.5364, 0.7289], ["Au", "1a", 0.5188, 0.9263, 0.3907], ["Br", "1a", -0.0744, 0.3981, 0.013], ["Br", "1a", 0.0064, 0.3722, 0.5698], ["Br", "1a", 0.2753, 0.671, -0.0986], ["Br", "1a", 0.3259, 0.6787, 0.4384], ["Br", "1a", 0.5756, 0.9896, 0.0201], ["Br", "1a", 0.6997, 1.1377, 0.4334]], "relaxed_in": "r²SCAN+rVV10", "starting_structure": "a calculated one from the Alexandria database"}, "ground_state": {"method": "r²SCAN+rVV10", "program": "dft", "energy_above_hull_meV_per_atom": 71, "magnetic_order": "none"}, "notes_on_the_results": {"notes": ["The parameters are for atoms at rest. Velocities are for the γ ray of 77.3 keV. The splitting has the sign of eQVzz, for the ground level's tabulated quadrupole moment Q of +547 mb (Stone, IAEA, INDC(NDS)-0833, 2021). A site's number counts its element's sites in the structure's order.", "At Au1 the isomer shift comes out as −0.60 mm/s.", "At Au2 the isomer shift comes out as −1.42 mm/s.", "By Löwdin's projections in the DFT code, Au1's d orbitals hold 9.44 electrons, and dxy + dx²−y² − (dxz + dyz)/2 − dz² is +0.22, with z along the axis of Vzz; Au2's d orbitals hold 9.72 electrons, and dxy + dx²−y² − (dxz + dyz)/2 − dz² is +0.18, with z along the axis of Vzz. These counts move charge from anions to cations, so they compare only between sites with like neighbours, and to about 0.03 electron. A positive imbalance makes Vzz more positive, but uneven p orbitals, which aren't counted, often outweigh it.", "The isomer shift is against a source in Pt, from the density at the nucleus by a straight line that is fitted to the measured shifts of 12 sites. It misses those by nearly a fifth of their range, so the shift isn't given as a value.", "The remaining notes are on the crystal's structure and ground state.", "The crystal's relaxation moved far from the starting structure."]}, "run_times": {"this_property": ["r²SCAN+rVV10 single point with electric field gradients (10 atoms, 150 k-points): 21 s on 4 vCPUs (AMD EPYC).", "r²SCAN+rVV10 single point (10 atoms, 150 k-points): 26 s on 16 vCPUs (Intel Xeon).", "Together these used 8.3 vCPU-minutes."]}}